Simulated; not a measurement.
{"formula": "BaPdAuSn2", "space_group": "P4/nmm", "property": "Mössbauer parameters", "of": {"nucleus": "119Sn"}, "method": {"name": "r²SCAN", "program": "dft", "known_error": "In our tests its isomer shifts missed 27 measured ones by 0.12 mm/s on average, and its splittings were typically a quarter off, and too large for tin(II)."}, "notes": ["The parameters are for atoms at rest. Velocities are for the γ ray of 23.87 keV. The splitting has the sign of eQVzz, for the excited level's tabulated quadrupole moment Q of −132 mb (Stone, IAEA, INDC(NDS)-0833, 2021). A site's number counts its element's sites in the structure's order.", "The isomer shift is against CaSnO₃ or SnO₂, from the density at the nucleus by a straight line that is fitted to the measured shifts of 27 sites. How well it ranks similar crystals hasn't been tested.", "Spin–orbit coupling is left out, which can move the gradients at and beside Au and Sn. In our tests it moved some heavy elements' by next to nothing, and Bi's in Bi₂Se₃ by over half."], "structure": {"origin_choice": 2, "cell": {"a": 4.817, "c": 10.997}, "sites": [["Ba", "2c", 0.25, 0.25, 0.2434], ["Pd", "2a", 0.75, 0.25, 0], ["Au", "2c", 0.25, 0.25, 0.6383], ["Sn", "2b", 0.75, 0.25, 0.5], ["Sn", "2c", 0.25, 0.25, 0.8922]], "relaxed_in": "r²SCAN", "starting_structure": "a calculated one from the Open Quantum Materials Database"}, "values": {"sites": {"Sn1": {"isomer_shift_mm_per_s": 2.23, "quadrupole_splitting_mm_per_s": 1.18, "Vzz_1e21_V_per_m2": -14.2, "asymmetry": 0, "Vzz_axis": "along c"}, "Sn2": {"isomer_shift_mm_per_s": 1.85, "quadrupole_splitting_mm_per_s": -0.16, "Vzz_1e21_V_per_m2": 1.88, "asymmetry": 0, "Vzz_axis": "along c (towards a neighbouring Au)"}}, "mean_isomer_shift_mm_per_s": 2.04}, "ground_state": {"method": "r²SCAN", "program": "dft", "energy_above_hull_meV_per_atom": 0, "magnetic_order": "none"}, "notes_on_the_results": {"notes": ["By Löwdin's projections, Sn1's valence shell holds 1.54 s and 2.76 p electrons, of which the p orbital along the axis of Vzz holds 1.06 electrons, and the two across it 0.85 each on average; Sn2's valence shell holds 1.41 s and 2.83 p electrons, of which the p orbital along the axis of Vzz holds 0.97 electrons, and the two across it 0.93 each on average. These counts move charge from anions to cations, so they compare only between sites with like neighbours, and to about 0.03 electron. In our tests such counts followed large changes of a gradient, but not always those of about 10%. In a few test crystals an s electron was worth about +3.6 mm/s of shift, and a p electron −0.4."]}, "run_times": {"this_property": ["r²SCAN single point with electric field gradients, 2 runs (10 atoms): 11 s (726 k-points) and 21 s (1,568 k-points) on 16 vCPUs (AMD EPYC).", "r²SCAN single point (10 atoms, 384 k-points): 38 s on 4 vCPUs (AMD EPYC).", "Together these used 11 vCPU-minutes."]}}